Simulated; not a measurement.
{"formula": "Ca2B6O11", "space_group": "P2_1/c", "property": "vacancy", "of": {"defect": "B vacancy", "site": ["B", "4e", 0.287, 0.0635, 0.9599], "charge": 0}, "method": {"name": "r²SCAN supercell, relaxed in a fixed cell", "program": "dft", "known_error": "In 25 pure metals the vacancy's energy was 0.3 eV from the measured one on average and up to 1.1 eV off, and five vacancies other than O's in compounds with a gap were 0.2 to 1.1 eV too low; no alloy or metallic compound was checked, and of magnetic compounds only two oxides, whose O vacancies were 0.3 and 0.9 eV too high."}, "notes": ["It is in a supercell of 76 atoms that repeats every 8.6 Å.", "In the compound the chemical potential of B is at most its element's, and wherever it is lower, the vacancy costs less by as much.", "Only the neutral defect was calculated, though in a crystal with a gap a charged one may cost less.", "An element's sites are numbered in the order in which the structure lists them.", "The remaining notes are on the crystal's structure and ground state.", "The gap in r²SCAN is typically 20 to 30% too narrow, by our tests."], "caution": "Some of these results are doubtful; see the notes after them.", "values": {"formation_energy_with_its_atom_put_in_its_element_eV": 9.18, "the_same_with_no_atom_moved_eV": 10.95, "element_as": "α-rhombohedral B (space group R-3m)", "change_of_net_moment_muB": 1.0}, "structure": {"cell": {"a": 8.568, "b": 10.724, "c": 8.631, "beta": 111.31}, "sites": [["Ca", "4e", 0.0251, 0.0085, 0.2814], ["Ca", "4e", 0.4157, 0.1615, 0.6406], ["B", "4e", 0.0092, 0.2495, 0.9881], ["B", "4e", 0.196, 0.237, 0.3073], ["B", "4e", 0.24, 0.6157, 0.6212], ["B", "4e", 0.2852, 0.6554, 0.1006], ["B", "4e", 0.287, 0.0635, 0.9599], ["B", "4e", 0.4163, 0.08, 0.267], ["O", "4e", 0.0709, 0.1988, 0.1543], ["O", "4e", 0.0803, 0.6527, 0.6261], ["O", "4e", 0.1142, 0.6351, 0.0287], ["O", "4e", 0.1437, 0.195, 0.4448], ["O", "4e", 0.2199, 0.5506, 0.463], ["O", "4e", 0.2239, 0.1241, 0.8075], ["O", "4e", 0.326, 0.5352, 0.7647], ["O", "4e", 0.3458, 0.7264, 0.6376], ["O", "4e", 0.362, 0.1803, 0.3462], ["O", "4e", 0.3983, 0.5582, 0.1378], ["O", "4e", 0.3997, 0.1189, 0.0959]], "relaxed_in": "r²SCAN", "starting_structure": "a calculated one from the Materials Project"}, "ground_state": {"method": "r²SCAN", "program": "dft", "energy_above_hull_meV_per_atom": 0, "magnetic_order": "none"}, "notes_on_the_results": {"notes": ["Of the sites that DFT relaxed, the cheapest is B5.", "Relaxing moves the nearest atoms: 3 O by between 0.27 Å inwards and 0.26 Å outwards. The distances that shorten by 0.4 Å or more, to under 3.6 Å, are 1 O–O from 2.39 to 1.32 Å, 2 B–O from 2.91 to 2.43 Å, 1 B–O from 3.30 to 2.90 Å, 1 O–O from 3.77 to 3.19 Å, 2 O–O from 3.96 to 3.36 Å and 1 O–O from 4.07 to 3.46 Å.", "The crystal's gap in r²SCAN is 6.31 eV, and the vacancy leaves 2.0 electrons in it, about 0.8 eV above the valence band, and 1.0 empty states in it, about 1.1 eV above the valence band. Further filled levels lie up to about 0.2 eV above the valence band.", "Many real oxides, nitrides and halides trap a hole on one or two anions beside a cation's vacancy, and a functional without exact exchange tends to spread it. So such a vacancy's empty levels may lie much deeper in the gap, and nothing here shows that it is a shallow acceptor.", "A learned potential (PET-OMat) gave DFT its first guess, and found no other low minimum by pushing the atoms around this vacancy. From the undistorted crystal, DFT reached the same energy. Six further starting structures for DFT, on one of the sites, had a new bond between two of the vacancy's anions, or one anion moved into the empty site. Those gave no clearly lower form. Also relaxed: B5 from a starting structure with bonded anions, 0.77 eV higher (its largest move is O's 0.97 Å, its shortest new contact is O–O at 1.47 Å and its highest filled level lies about 0.3 eV above the valence band); B5 from a starting structure with bonded anions, 1.22 eV higher (its largest move is O's 1.71 Å, its shortest new contact is O–O at 1.34 Å and its highest filled level lies about 1.2 eV above the valence band). Further sites were relaxed only with that potential, which puts B3, B2, B6 and 2 more higher, though it can misrank them."]}, "run_times": {"this_property": ["The learned potential PET-OMat, relaxations of a supercell with a vacancy (75 atoms, 6 defect positions): 2.9 min on 16 vCPUs (AMD EPYC).", "r²SCAN relaxation in a fixed cell, 17 runs (8 k-points): from 19 s (76 atoms, 6 steps) to 2.3 min (75 atoms, spin-polarised, 18 steps) on 16 vCPUs (AMD EPYC), summing to 18 min.", "r²SCAN single point, 20 runs: from 12 s (76 atoms, 8 k-points) to 48 s (75 atoms, 8 k-points, spin-polarised) on 16 vCPUs, summing to 9.1 min.", "Together these used 7.9 vCPU-hours.", "Its runs, timed or not, include those on the perfect crystal, but not any shared ones behind its element's energy."]}}